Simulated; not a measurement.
{"title": "Diffusion of Nb through Ru₂Al₃, by Ru vacancies", "series": ["Guests in Ru₂Al₃, on the Ru site", "Nb in intermetallic compounds, on a host atom's site"], "method": "Plane-wave PAW DFT in our DFT code, in a neutral periodic cell of the ideal crystal, of fixed size, at 0 K, with no zero-point energy or spin–orbit coupling. The learned potential PET-MAD-S 1.6 proposed starting structures, and gives none of the values. r²SCAN relaxed them with quicker settings: a 2×2×2 k-mesh, a smearing of 0.2 eV, coarser grids, larger cores for a host's late metals, and plane waves that fade out around 390 eV. r²SCAN's energies are single points at those structures, on a 5×5×5 mesh (interpolated from a coarser one) with that cutoff at 450 eV and a search for lower electronic and magnetic states, and are extrapolated from a smearing of 0.1 eV to none. PBEsol, RPBE and optB86b-vdW gave single points on the coarse mesh, with spin only where r²SCAN has moments and with those structures stretched to each one's own lattice, and take r²SCAN's correction for the mesh.", "search": "The potential found 23 forms and tried 79 paths between them. r²SCAN then made 21 relaxations, screened the saddles that could matter by single points, and made 14 climbing-image elastic bands, from bent starts. No saddle's vibrations were calculated. The search allows one vacancy, within 5.5 Å of the guest, and at most one host atom on a wrong site, so it leaves out clusters of vacancies. This is diffusion through the perfect lattice, while in a real film grain boundaries are often much faster.", "definitions": "The migration barrier is the highest saddle of the lowest path found on which the guest can travel without end, over the defect's lowest form. The pair has to travel as a whole, so the vacancy must also get round the guest, or leave it and come back. A binding energy is positive where the two attract. The activation energies are the highest saddle over the lone guest on its site, with and without the cost of making the vacancy, and hold at low temperature while few guests are paired. But where a vacancy costs less than the binding energy, most guests on these sites are paired in equilibrium, so the one with equilibrium vacancies counts from the pair, and equals the migration barrier. Clusters aren't allowed for. A guest that prefers another sort of site has to pay that difference too. A removed host atom goes to a reservoir at either of two limits. Each is where the host meets that pure element (hexagonal close-packed Ru; face-centred cubic Al) or, if that comes first, where the other element's vacancies cost nothing. Each method has its own limits, which are named as in r²SCAN. These are outer bounds, which ignore antisites, the host's other compounds and any that the guest would form. A relaxation volume is by how much the defect would swell the crystal at a fixed shape (which the bulk modulus also assumes), and directions are on the conventional cell's three axes.", "known_errors": "Against measurements, the main method's activation energies with equilibrium vacancies, taken at a pure element's chemical potential or midway between the two and not at these records' narrower limits, were 51% off on average (2.25 eV, and at worst 101% too high, for Mo in MoSi₂) for 10 cases in TiC, ZrC, NbC, NiAl, MoSi₂, TiSi₂, CoSi₂ and TiN, and 9 were too high. That misses our mark for the values. The other functionals erred alike. The cell's size and the search's limits explain a part. The rest, which wasn't tested, is probably that real samples are off stoichiometry, and diffuse by clusters of defects or along boundaries. So diffusion in a real film may be many decades faster. The barrier wasn't checked apart from the other terms. In tests, a final mesh 1.6 times as dense moved 9 barriers by 0.01 eV on average (0.4% of their size, and 0.03 eV at most), and 21 vacancies' formation energies by 0.03 eV on average (1.4% of their size, and 0.13 eV at most). Cells of twice the size moved 14 barriers by 0.09 eV on average (3.0% of their size, and 0.39 eV at most), and 12 vacancies' formation energies by 0.07 eV on average (2.3% of their size, and 0.29 eV at most). VASP in our DFT code's place moved 7 barriers by 0.01 eV on average (0.3% of their size, and 0.02 eV at most), and 4 vacancies' formation energies by 0.01 eV on average (0.3% of their size, and 0.02 eV at most). The search can miss a lower path or form. Of 53 routes that a test searched again, twice as hard and with other potentials, 4 ended with a saddle or a resting form over 0.1 eV lower, and 2 with one that much higher, by up to 23% of the barrier. Binding energies are less sure in proportion. The denser mesh moved 7 of them by 0.03 eV on average (9% of their size, and 0.06 eV at most), and the larger cells moved 10 by 0.04 eV (10%, and 0.14 eV at most).", "doubts": ["Some of these results are doubtful; see the notes after them."], "host": {"name": "Ru₂Al₃", "structure": "Os₂Al₃ type", "space_group": "I4/mmm (139)", "r²SCAN lattice constants, Å": [3.077, 3.077, 14.287], "r²SCAN bulk modulus, GPa": 194, "supercell": "125 sites, at least 13.01 Å from their images", "formation energy, eV per atom": {"r²SCAN": -0.77, "PBEsol": -0.67, "RPBE": -0.67, "optB86b-vdW": -0.67}, "r²SCAN mean Bader charges, e": {"Ru": -2.96, "Al": 1.98}, "r²SCAN chemical potentials, in eV from the pure elements'": {"Ru-rich": {"Ru": 0.0, "Al": -1.28}, "Al-rich": {"Ru": -1.91, "Al": 0.0}}}, "values": {"migration barrier, eV": {"r²SCAN": 3.1, "PBEsol": 3.15, "RPBE": 2.92, "optB86b-vdW": 3.01}, "vacancy's formation energy, eV": {"against pure Ru": {"r²SCAN": 2.63, "PBEsol": 2.42, "RPBE": 2.33, "optB86b-vdW": 2.38}, "Ru-rich": {"r²SCAN": 2.63, "PBEsol": 2.42, "RPBE": 2.33, "optB86b-vdW": 2.38}, "Al-rich": {"r²SCAN": 0.71, "PBEsol": 0.74, "RPBE": 0.64, "optB86b-vdW": 0.71}}, "activation energy with equilibrium vacancies, eV": {"Ru-rich": {"r²SCAN": 5.56, "PBEsol": 5.41, "RPBE": 5.07, "optB86b-vdW": 5.21}, "Al-rich": {"r²SCAN": 3.65, "PBEsol": 3.73, "RPBE": 3.39, "optB86b-vdW": 3.54}}, "r²SCAN binding energy of a pair 4.66 Å apart, partly with the quicker settings, eV": 0.04, "the path's highest hop that moves the guest": {"in which": "an atom of Al moves 2.69 Å and the guest moves 2.4 Å", "its top over the lowest pair, eV": {"r²SCAN": 2.01, "PBEsol": 1.95, "RPBE": 1.87, "optB86b-vdW": 1.95}}, "directions": "That barrier is for travel within the (0 0 1) plane or any equivalent. A vacancy that goes further than 5.5 Å from the guest wasn't tried, and might open more directions at that barrier.", "migration barrier in all three dimensions (an upper bound), eV": {"r²SCAN": 8.43, "PBEsol": 8.32, "RPBE": 7.81, "optB86b-vdW": 8.02}}, "rates": {"about": "Each is log₁₀ of a rate in s⁻¹, as ν exp(−E/kT) with that functional's energy. ν is 3.9 THz, the frequency in a sine-shaped well of the limiting hop's r²SCAN height, length and mass. That leaves out the entropy and the number of equivalent hops, which can add two or more decades, and an error of 0.1 eV is 0.75 decades at 400 °C.", "one pair's passages over the highest saddle": {"100 °C": {"r²SCAN": -29.3, "PBEsol": -29.9, "RPBE": -26.9, "optB86b-vdW": -28.1}, "400 °C": {"r²SCAN": -10.7, "PBEsol": -11.0, "RPBE": -9.3, "optB86b-vdW": -10.0}, "800 °C": {"r²SCAN": -2.0, "PBEsol": -2.2, "RPBE": -1.1, "optB86b-vdW": -1.6}}}, "the lowest form, in r²SCAN": {"form": "The guest is on a site of Al, 0.08 Å from its centre. Empty or shared site: Ru (2.4 Å from the guest). An atom of Al (2.7 Å from the guest) stands on a site of Ru.", "guest's nearest atoms' distances, Å": {"Ru": [2.51, 2.53, 3.02], "Al": [2.72, 2.74, 2.76, 2.77, 2.79, 2.84, 2.89, 2.95, 3.1, 3.14]}, "guest's Bader charge, e": 0.36, "guest's Bader volume, Å³": 17.3, "guest's moment, μB": 0.0, "relaxation volume, Å³": 6.9, "atoms around the guest (x y z from it, Å)": "Ru -1.48 1.58 -1.26; Ru 1.55 1.57 -1.24; Al 1.70 -1.57 -1.43; Al -1.49 1.57 1.69; Al -1.49 -1.47 1.79; Al 1.53 -1.49 1.76; Al 1.54 1.60 1.70; Al 0.01 0.11 -2.84; Al -0.09 -2.89 -0.04; Al -2.95 -0.05 -0.04; Ru 0.04 0.08 3.02; Al 3.10 0.08 0.10; Al 0.03 3.14 0.04"}, "the highest saddle, in r²SCAN": {"on a hop in which": "an atom of Ru moves 3.09 Å", "that atom's nearest atoms' distances, Å": {"Al": [2.37, 2.37, 2.43, 2.43], "Nb": [2.7]}, "guest's nearest atoms' distances, Å": {"Al": [2.67, 2.67, 2.67, 2.67, 2.81, 2.81, 2.83, 2.83, 3.45], "Ru": [2.7, 3.03, 3.13, 3.14, 3.14]}, "guest's Bader charge, e": 0.32, "guest's Bader volume, Å³": 17.4, "guest's moment, μB": 0.57, "relaxation volume, Å³": 12.3, "atoms around the guest (x y z from it, Å)": "Al -1.76 -1.77 -0.94; Al 1.76 -1.77 -0.94; Al -1.91 1.66 -0.85; Al 1.91 1.67 -0.85; Ru 0.00 1.38 -2.32; Al -1.53 1.48 1.83; Al 1.53 1.48 1.83; Al 1.52 -1.56 1.81; Al -1.52 -1.56 1.81; Ru 0.00 2.99 0.49; Ru 0.00 -3.08 0.54; Ru -3.09 -0.05 0.59; Ru 3.09 -0.05 0.59; Al 0.00 -0.04 3.45"}, "path": {"about": "Energies here are r²SCAN's with the quicker settings, over form A, which is the lowest with the final ones. These hops can be repeated without end, and each round advances the guest by 3.08 Å along [1 0 0] on average.", "forms": {"A": {"energy, eV": 0.0, "form": "The guest is on a site of Al, 0.08 Å from its centre. Empty or shared site: Ru (2.4 Å from the guest). An atom of Al (2.7 Å from the guest) stands on a site of Ru."}, "B": {"energy, eV": 0.8, "form": "The guest is on a site of Ru, 0.36 Å from its centre. Empty or shared site: Al (2.3 Å from the guest). An atom of Al (2.9 Å from the guest) stands on a site of Ru."}, "C": {"energy, eV": 0.2, "form": "The guest is on a site of Ru, 0.32 Å from its centre. Empty site: Ru (3.3 Å from the guest)."}, "D": {"energy, eV": 0.08, "form": "The guest is on a site of Ru, 0.3 Å from its centre. Empty site: Ru (4.1 Å from the guest)."}, "E": {"energy, eV": 0.15, "form": "The guest lies off the sites, 0.9 Å from the nearest. Empty sites: Ru (0.9 Å from the guest), Ru (2.1 Å from the guest)."}, "F": {"energy, eV": 0.1, "form": "The guest is on a site of Al, 0.09 Å from its centre. Empty or shared site: Ru (2.6 Å from the guest). An atom of Al (2.7 Å from the guest) stands on a site of Ru."}}, "hops": [{"from": "A", "to": "B", "in which": "the guest moves 2.23 Å", "top, eV": 1.27}, {"from": "B", "to": "C", "in which": "an atom of Al moves 2.32 Å", "top, eV": 1.12}, {"from": "C", "to": "D", "in which": "an atom of Ru moves 3.04 Å", "top, eV": 2.53}, {"from": "D", "to": "E", "in which": "an atom of Ru moves 3.09 Å", "top, eV": 3.06}, {"from": "E", "to": "D", "in which": "an atom of Ru moves 3.09 Å", "top, eV": 3.06}, {"from": "D", "to": "F", "in which": "an atom of Al moves 2.69 Å and the guest moves 2.4 Å", "top, eV": 1.95}, {"from": "F", "to": "F", "in which": "an atom of Al moves 2.58 Å and an atom of Al moves 2.58 Å", "top, eV": 1.7}, {"from": "F", "to": "D", "in which": "an atom of Al moves 2.69 Å and the guest moves 2.4 Å", "top, eV": 1.95}, {"from": "D", "to": "C", "in which": "an atom of Ru moves 3.04 Å", "top, eV": 2.53}, {"from": "C", "to": "B", "in which": "an atom of Al moves 2.32 Å", "top, eV": 1.12}, {"from": "B", "to": "A", "in which": "the guest moves 2.23 Å", "top, eV": 1.27}]}, "notes_on_the_results": {"doubts": ["A host atom's hop limits the path, and atoms can take wrong sites well under its top. Cycles with two host atoms on wrong sites weren't tried, so the barrier is an upper bound.", "The host's atoms are arranged otherwise in the lowest pair than round the lone vacancy. The other methods take r²SCAN's choice for each, which may itself make their binding energies differ."]}, "run_times": ["r²SCAN relaxation of the perfect supercell, in our DFT code (125 atoms): 48 s on 16 vCPUs (AMD EPYC).", "r²SCAN single points at the full cutoff, on the fine mesh with a search for lower electronic states, and on the coarse mesh, in our DFT code, 8 runs (124 to 125 atoms): 23 to 32 s each on one H100.", "single points in PBEsol, RPBE, optB86b-vdW, in our DFT code, 4 runs (124 to 125 atoms): 10 to 53 s each on one H100.", "relaxations of a reference crystal or molecule in each functional, in our DFT code, 8 runs (1 to 5 atoms): 4 to 53 s each on 8 vCPUs (AMD EPYC).", "a search for forms and paths with the learned potential PET-MAD-S 1.6, which only proposes structures (124 atoms): 1,776 s on 8 vCPUs (AMD EPYC).", "a stretch of the search for the lowest path, which is many r²SCAN relaxations and elastic bands, in our DFT code (124 atoms): 571 s on one H100.", "a search for single sites' forms with the learned potential PET-MAD-S 1.6, which only proposes structures, 2 runs (124 to 125 atoms): 97 to 248 s each on 4 vCPUs (AMD EPYC, Intel Xeon).", "r²SCAN relaxations of one site, in our DFT code, 2 runs (124 to 125 atoms): 99 to 171 s each on 8 vCPUs (AMD EPYC, AMD EPYC 9755)."]}